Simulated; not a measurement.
{"formula": "K3NpTi2O8", "space_group": "P-3m1", "property": "electric field gradients and quadrupole couplings", "method": {"name": "r²SCAN+U (U = 1 eV on Np and 1.4 eV on Ti)", "program": "dft", "known_error": "In our tests on 74 crystals, none a known magnet or with a U, 83 quadrupole couplings lay typically 10% from the measured ones, but small ones can be far off, and in four salts with nearly degenerate d orbitals Fe's Mössbauer splittings were mostly 1.6 to 3 times too large."}, "notes": ["The gradients are for atoms at rest. Vzz is the tensor's principal value of largest size. A coupling is the size of eQVzz/h, for the isotope's tabulated quadrupole moment Q (Stone, IAEA, INDC(NDS)-0833, 2021). A site's number counts its element's sites in the structure's order.", "Spin–orbit coupling is left out, which can move the gradients at and beside Np. In our tests it moved some heavy elements' by next to nothing, and Bi's in Bi₂Se₃ by over half.", "The gradients are those of the magnetic state, whose order, uneven filling of the orbitals or slight distortion can give a site a gradient or an asymmetry that the structure's symmetry forbids. Where it makes a site's atoms differ, the largest is given. An NQR line leaves out the hyperfine field of that order, which would split it.", "The remaining notes are on the crystal's structure and ground state.", "The ground state's moments on neptunium are the spins alone, without the orbital moments that spin–orbit coupling brings. The real moments on neptunium, and their order, may be quite different, or they may vanish.", "With spin–orbit coupling a gap in r²SCAN+U is usually too narrow, so it needn't be nearer the real one than the gap without.", "r²SCAN+U can choose the wrong magnetic order, or give one to a crystal that really has none."], "caution": "The crystal's structure or ground state is in some doubt; see the notes after the results.", "structure": {"cell": {"a": 5.972, "c": 7.544}, "sites": [["K", "1a", 0, 0, 0], ["K", "2d", "1/3", "2/3", 0.3207], ["Np", "1b", 0, 0, 0.5], ["Ti", "2d", "1/3", "2/3", 0.7647], ["O", "2d", "1/3", "2/3", 0.9892], ["O", "6i", 0.1662, 0.8338, 0.6689]], "relaxed_in": "r²SCAN+U (U = 1 eV on Np and 1.4 eV on Ti)", "starting_structure": "a calculated one from the Alexandria database"}, "values": {"sites": {"K1": {"Vzz_1e21_V_per_m2": -1.17, "asymmetry": 0.0, "isotope": "39K", "quadrupole_coupling_size_MHz": 1.7, "highest_NQR_line_MHz": 0.852}, "K2": {"Vzz_1e21_V_per_m2": -1.54, "asymmetry": 0.0, "isotope": "39K", "quadrupole_coupling_size_MHz": 2.25, "highest_NQR_line_MHz": 1.12}, "Np": {"Vzz_1e21_V_per_m2": null}, "Ti": {"Vzz_1e21_V_per_m2": -5.55, "asymmetry": 0.0, "Vzz_axis": "along c (towards a neighbouring O)", "isotope": "49Ti", "quadrupole_coupling_size_MHz": 33.1, "highest_NQR_line_MHz": 7.1}, "O1": {"Vzz_1e21_V_per_m2": -1.52, "asymmetry": 0.0, "isotope": "17O", "quadrupole_coupling_size_MHz": 0.938, "highest_NQR_line_MHz": 0.282}, "O2": {"Vzz_1e21_V_per_m2": 2.03, "asymmetry": 0.31, "isotope": "17O", "quadrupole_coupling_size_MHz": 1.25, "highest_NQR_line_MHz": 0.369}}}, "ground_state": {"method": "r²SCAN+U", "program": "dft", "energy_above_hull_meV_per_atom": 81, "magnetic_order": "ferromagnetic", "kind_of_order_is_decided_in_this_method": false}, "notes_on_the_results": {"notes": ["In 10²¹ V/m², Vzz comes out as −4.92 (asymmetry 0.00) at Np. That isn't given as a value, since the f shell may be partly filled, and this calculation can't be relied on for which of its orbitals are filled.", "The remaining notes are on the crystal's structure and ground state.", "The magnetic order is undecided, since the lowest states are too close to rank with confidence.", "The gap depends on the order: in r²SCAN+U and on the same k-points, another state, with opposed spins and no net moment, has a gap that is 0.26 eV wider.", "The electrons with a U may settle in several states, and this is the lowest that a search found in this cell."]}, "run_times": {"this_property": ["r²SCAN+U single point with electric field gradients (14 atoms, 288 k-points, spin-polarised): 27 s on 16 vCPUs (Intel Xeon)."]}}